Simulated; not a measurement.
{"formula": "AgAuF5", "space_group": "P-1", "property": "band gap and magnetic moments under pressure", "method": {"name": "r²SCAN, from cells of slightly less and more volume with the shape and atoms relaxed, at 0 K", "program": "dft", "known_error": "In our tests of r²SCAN on nine mostly stiff crystals without moments, the gap's dE/d ln V was on average 1.0 eV from the measured one and its dE/dP 7 meV per GPa, though a soft crystal's error per GPa can be many times that, and those tests say nothing of a magnet's slopes."}, "notes": ["The remaining notes are on the crystal's structure and ground state.", "r²SCAN can choose the wrong magnetic order, or give one to a crystal that really has none."], "caution": "Some of these results are doubtful; see the notes after them.", "structure": {"cell": {"a": 4.031, "b": 4.741, "c": 5.992, "alpha": 92.99, "beta": 100.6, "gamma": 106.64}, "sites": [["Ag", "1a", 0, 0, 0], ["Au", "1g", 0, 0.5, 0.5], ["F", "1d", 0.5, 0, 0], ["F", "2i", 0.1264, 0.4066, 0.8082], ["F", "2i", 0.214, 0.2234, 0.3798]], "relaxed_in": "r²SCAN", "starting_structure": "a calculated one, made by putting other elements into a structure from the Materials Project or the Crystallography Open Database and relaxing it with the learned potential PET-OMat"}, "values": {"gap_slope_with_pressure_meV_per_GPa": -3.2, "gap_slope_with_log_volume_eV": 0.08, "least_direct_gap_slope_with_log_volume_eV": -0.35, "log_moment_slope_with_log_volume": 0.11, "hydrostatic_bulk_modulus_GPa": 24.2}, "ground_state": {"method": "r²SCAN", "program": "dft", "energy_above_hull_meV_per_atom": 0, "band_gap_eV": 0.7, "magnetic_order": "antiferromagnetic"}, "notes_on_the_results": {"notes": ["With 2% less and more volume (steps of 0.02 in ln V), and the shape and atoms relaxed, in the same magnetic order, the pressure changes by +0.51 and −0.45 GPa, which is a bulk modulus of 24.2 GPa. Each 1% of volume changes a by 0.10%, b by 0.99% and c by −0.03%, and the angles too.", "The r²SCAN gap changes by −3 meV when squeezed and by 0 meV when stretched, so dE/d ln V is 0.08 eV and dE/dP is −3.2 meV per GPa. The two sides differ, so that slope is rough.", "The least direct gap changes by +7 meV when squeezed and by −7 meV when stretched, so its dE/d ln V is −0.35 eV and its dE/dP is 14.4 meV per GPa.", "The integral of the spin density's size, which is 0.08 μB per atom, changes by −0.18% when squeezed and by +0.26% when stretched, so d ln m/d ln V is 0.11.", "A slope of under 1 eV in the volume is within the method's error, so even its sign is unsure.", "Spin–orbit coupling is left out. With Au it can narrow the gap, and change its slope.", "The remaining notes are on the crystal's structure and ground state.", "Without a U, the gap in r²SCAN of a compound with moments on an open d shell can be several times too narrow."]}, "run_times": {"this_property": ["r²SCAN relaxation in a fixed cell, 11 runs (14 atoms, 192 k-points, spin-polarised): from 24 s (2 steps) to 40 s (4 steps) on 16 vCPUs (AMD EPYC), summing to 5.6 min.", "r²SCAN single point with band energies, 3 runs (14 atoms, 192 k-points, spin-polarised): from 21 s (bands at 86 k-points) to 33 s (bands at 87 k-points) on 16 vCPUs (AMD EPYC), summing to 85 s.", "Together these used 1.9 vCPU-hours."]}}